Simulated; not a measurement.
{"material": "amorphous ZrO₂", "defect": "V in place of Zr", "method": "These results are calculated by density functional theory, in the hybrid HSE06 unless a key names another functional. The film is modelled by 6 periodic cells, with no surface, which were chosen from 12 for a low energy and a wide gap. First the learned potential PET-MAD-S 1.6 quenched them from the melt at about 70 K/ps, with springs to keep hot anions from pairing. r²SCAN then aged each by keeping whichever of over 100 local disturbances lowered it, and r²SCAN+rVV10 relaxed it to zero stress. Plain r²SCAN then relaxed its atoms once more. Each site is a random Zr atom of a cell. The film only relaxes about the defect, and isn't melted or annealed with it, so an impurity that was there during growth may be bonded otherwise. Our plane-wave PAW DFT code relaxed each charge at fixed volume and spin, first in r²SCAN (500 eV) from distorted starts and from the neighbouring charges' structures, and then in HSE06 (450 eV) from the best of those, at Γ. Spin–orbit coupling and zero-point motion are left out. Charged cells have Kumagai and Oba's correction, and vertical levels that of Gake et al., both in our own code, with the film's dielectric constants from perturbation theory in r²SCAN, at Γ in one to three of its cells.", "known_error": "In our tests, mostly on vacancies, H and main-group guests in oxides and nitrides, a site's thermodynamic level in HSE06 moved by 0.05 eV in VASP at the same structures (root mean square), by 0.2 in a cell four times as large, and by 0.2 with 60% more starts, which moved a mean of six sites by 0.1. Most hardly moved, and a few by 1 eV or more. Those starts moved HSE06's vertical levels by 0.4 eV, and formation energies in both HSE06 and r²SCAN by 0.2, apart from two sites in Si₃N₄. Where we compared them, HSE06's gaps of such cells lay from about 1.5 eV under measured ones (SiO₂ and AlN) to about 1 over (Nb₂O₅), so whether a level near an edge is in a real film's gap isn't settled.", "check_against_measurements": "In HSE06, eleven vertical levels in amorphous oxides were 0.9 eV from measured absorption, photoemission and detrapping energies (root mean square), which misses our bar of 0.6, though an absorption also has the attraction that these leave out. The error in a change was 1.2 eV, against 2.1 for predicting none. HSE06's thermodynamic levels in two silicate glasses failed against redox potentials in melts: under 80% of pairs were in order, and changes were worse than predicting none. A melt compensates each charge and these cells don't, and the errors follow the defect's charge, by about 1 eV for each unit.", "definitions": "A level is the Fermi level at which two relaxed charges are equal in energy, whatever barrier lies between them. A vertical level keeps the atoms of its first charge, and has no attraction between electron and hole. Each method's edges are its own highest filled and lowest empty levels of the same cell with nothing added. They can be tail states, and they and the film's own traps can lie on the miscoordinated atoms that a fast quench leaves. U is the level at which a charge gains an electron less that at which it loses one. It is given only at sites where every carrier is on or beside the defect, and the spin on the V changes in both steps with no bond between anions made or broken, so its mean needn't be the difference of the mean levels. A carrier counts as spread if under about half of it lies in a sphere of 15 atoms' volume. So small a cell can't hold a shallow, hydrogen-like state. A state with no unpaired electron is spin-restricted. Each method has its own state of each charge, which is the lowest that it found, except that one with a spread carrier has to be 0.7 eV lower to count, and one with a carrier trapped elsewhere 0.5 eV. Charges that weren't tried can be lower, as the film itself can trap further carriers. A bond is any contact within 0.45 Å of the covalent radii's sum that no third atom bridges at over 80°. Formation energies have the Fermi level at the method's own valence edge, and exchange atoms with bcc V and ω-Zr. They leave out what the glass itself gained, where undoing the defect shows a gain. If the V held all the change, its formal valence would be the charge plus 4. An atom's spin or share is that in its Voronoi cell.", "charges_tried": ["+1", "0", "−1", "−2"], "site": "6 of 6", "place_angstrom": [3.01, 7.53, 6.56], "bonds_of_the_Zr_that_was_there_in_r2scan": "O at 1.99, O at 2.11, O at 2.13, O at 2.14, O at 2.14, O at 2.15 Å", "the_host_cells_atoms_by_number_of_bonds_in_r2scan": {"O": {"2": 3, "3": 46, "4": 23}, "Zr": {"5": 1, "6": 15, "7": 19, "8": 1}}, "structure_before_relaxing_made_from_the_r2scan_host": {"lattice_angstrom": [[10.994, 0.081, 0.074], [0.081, 10.905, 0.126], [0.074, 0.126, 11.398]], "positions_angstrom": {"O1": [4.86, 6.27, 2.72], "O2": [1.33, 9.78, 9.16], "O3": [1.56, 4.63, 2.19], "O4": [8.63, 9.08, 5.44], "O5": [1.15, 8.59, 0.86], "O6": [3.17, 3.55, 7.18], "O7": [1.29, 1.63, 1.76], "O8": [3.25, 0.79, 4.55], "O9": [8.78, 1.88, 11.35], "O10": [1.94, 6.89, 8.3], "O11": [4.23, 0.2, 7.14], "O12": [4.74, 4.0, 4.58], "O13": [1.36, 8.25, 5.72], "O14": [10.68, 7.02, 3.38], "O15": [9.12, 9.49, 0.29], "O16": [6.85, 5.17, 5.95], "O17": [9.93, 2.84, 2.06], "O18": [4.96, 5.86, 8.53], "O19": [7.55, 9.6, 9.31], "O20": [2.74, 5.62, 5.71], "O21": [7.05, 10.8, 6.62], "O22": [7.15, 7.21, 10.56], "O23": [6.08, 8.7, 4.34], "O24": [2.41, 1.27, 8.63], "O25": [8.53, 10.79, 3.04], "O26": [8.61, 3.41, 7.22], "O27": [5.68, 0.13, 3.44], "O28": [7.58, 5.42, 1.07], "O29": [0.25, 1.06, 4.26], "O30": [7.29, 3.99, 10.38], "O31": [9.87, 10.48, 9.27], "O32": [3.7, 9.11, 5.3], "O33": [3.99, 8.4, 8.26], "O34": [10.1, 6.32, 1.08], "O35": [4.88, 6.81, 5.82], "O36": [9.74, 4.17, 11.08], "O37": [2.22, 6.03, 0.09], "O38": [5.79, 3.35, 7.77], "O39": [5.4, 1.76, 5.48], "O40": [8.26, 4.4, 3.23], "O41": [3.13, 10.69, 11.05], "O42": [10.56, 3.95, 4.82], "O43": [4.65, 7.76, 10.76], "O44": [3.84, 3.52, 2.21], "O45": [0.65, 4.57, 8.17], "O46": [1.56, 3.14, 10.99], "O47": [7.77, 1.54, 8.84], "O48": [0.28, 0.12, 0.01], "O49": [0.97, 2.34, 6.91], "O50": [8.19, 2.13, 5.07], "O51": [9.76, 0.25, 6.69], "O52": [10.43, 7.45, 10.1], "O53": [6.68, 10.76, 0.66], "O54": [9.17, 5.47, 8.89], "O55": [4.88, 5.27, 11.4], "O56": [10.93, 6.08, 6.26], "O57": [7.51, 7.74, 2.2], "O58": [3.2, 4.48, 9.71], "O59": [2.13, 3.36, 4.54], "O60": [9.99, 8.19, 7.39], "O61": [2.49, 6.91, 3.2], "O62": [8.65, 6.5, 4.8], "O63": [4.62, 2.54, 10.69], "O64": [10.85, 9.64, 4.29], "O65": [10.77, 2.22, 9.39], "O66": [2.59, 9.57, 2.97], "O67": [6.43, 2.47, 2.07], "O68": [5.2, 10.3, 9.78], "O69": [3.85, 0.82, 1.68], "O70": [1.78, 10.8, 6.7], "O71": [5.13, 8.7, 1.71], "O72": [6.96, 8.06, 7.41], "Zr73": [1.81, 3.17, 8.94], "Zr74": [4.86, 4.76, 6.45], "Zr75": [8.81, 6.31, 2.68], "Zr76": [0.59, 2.77, 3.28], "Zr77": [10.78, 2.15, 0.3], "Zr78": [8.27, 11.0, 10.63], "Zr79": [2.06, 10.68, 1.35], "Zr80": [8.59, 9.63, 7.56], "Zr81": [4.85, 0.69, 11.36], "Zr82": [5.99, 8.37, 9.26], "Zr83": [1.09, 4.3, 6.12], "Zr84": [8.92, 3.3, 9.26], "Zr85": [1.01, 6.73, 1.73], "Zr86": [5.31, 10.55, 5.5], "Zr87": [2.97, 1.64, 6.38], "Zr88": [1.74, 10.13, 4.79], "Zr89": [10.83, 6.56, 8.28], "Zr90": [9.38, 0.24, 4.6], "Zr91": [4.16, 8.17, 3.35], "Zr92": [8.58, 4.17, 5.24], "Zr93": [4.9, 2.08, 3.3], "Zr94": [6.91, 7.29, 5.61], "Zr95": [7.09, 1.93, 6.89], "Zr96": [8.93, 6.11, 10.81], "Zr97": [6.99, 9.75, 2.47], "Zr98": [0.28, 0.51, 7.99], "Zr99": [10.95, 9.33, 10.79], "Zr100": [10.35, 7.87, 5.25], "Zr101": [8.01, 3.36, 1.32], "Zr102": [3.33, 10.3, 8.94], "Zr103": [2.94, 4.11, 0.49], "Zr104": [3.26, 4.99, 3.58], "Zr105": [5.44, 4.09, 9.67], "Zr106": [3.37, 6.56, 9.74], "Zr107": [5.81, 6.78, 0.9], "V108": [3.01, 7.53, 6.56]}}, "gap_in_hse06_ev": 5.24, "gap_in_r2scan_ev": 4.07, "levels": [{"charges": "+1/0", "above_valence_edge_in_hse06_ev": 1.66, "below_conduction_edge_in_hse06_ev": 3.58, "above_valence_edge_in_r2scan_ev": 1.41}, {"charges": "0/−1", "above_valence_edge_in_hse06_ev": 2.51, "below_conduction_edge_in_hse06_ev": 2.73, "above_valence_edge_in_r2scan_ev": 2.08}, {"charges": "−1/−2", "above_valence_edge_in_hse06_ev": 4.11, "below_conduction_edge_in_hse06_ev": 1.13, "above_valence_edge_in_r2scan_ev": 3.36}], "vertical_levels": [{"from_charge": "+1", "to_charge": "0", "above_valence_edge_in_hse06_ev": 2.68, "below_conduction_edge_in_hse06_ev": 2.56}, {"from_charge": "0", "to_charge": "+1", "above_valence_edge_in_hse06_ev": 0.66, "below_conduction_edge_in_hse06_ev": 4.58}, {"from_charge": "0", "to_charge": "−1", "above_valence_edge_in_hse06_ev": 3.85, "below_conduction_edge_in_hse06_ev": 1.39}, {"from_charge": "−1", "to_charge": "0", "above_valence_edge_in_hse06_ev": 1.37, "below_conduction_edge_in_hse06_ev": 3.87}, {"from_charge": "−1", "to_charge": "−2", "above_valence_edge_in_hse06_ev": 5.05, "below_conduction_edge_in_hse06_ev": 0.19}, {"from_charge": "−2", "to_charge": "−1", "above_valence_edge_in_hse06_ev": 3.12, "below_conduction_edge_in_hse06_ev": 2.12}], "u_by_charge_in_hse06_ev": {"0": 0.85, "−1": 1.6}, "states_in_hse06": [{"charge": "+1", "unpaired_electrons": 0, "lowest_of_the_charges_tried_at_fermi_levels": "below 1.66 eV", "formation_energy_in_r2scan_ev": 2.32, "correction_included_in_hse06_ev": -0.04, "bonds_of_the_added_V": "O at 1.67, O at 1.84, O at 1.86, O at 1.94, O at 2.09, O at 2.19 Å", "unpaired_electrons_tried_in_either_method": [0], "starts": {"HSE06": 1, "r²SCAN": 6}, "largest_force_ev_per_angstrom": 0.025, "relaxed_positions_of_atoms_that_moved_over_0.15_angstrom": {"O4": [8.52, 8.85, 5.55], "O10": [2.1, 6.85, 8.08], "O13": [1.64, 8.06, 5.87], "O20": [2.76, 5.74, 5.82], "O25": [8.54, 10.61, 3.22], "O35": [4.79, 6.9, 6.02], "O64": [10.91, 9.62, 4.67], "Zr90": [9.46, 0.36, 4.64]}}, {"charge": "0", "unpaired_electrons": 1, "carriers": "on or beside the defect", "lowest_of_the_charges_tried_at_fermi_levels": "above 1.66 eV and below 2.51 eV", "formation_energy_in_r2scan_ev": 3.73, "bonds_of_the_added_V": "O at 1.72, O at 1.96, O at 1.97, O at 2.02, O at 2.08, O at 2.24 Å", "atoms_with_most_spin": [{"atom": "V108", "spin": 0.99}], "unpaired_electrons_tried_in_either_method": [1], "starts": {"HSE06": 1, "r²SCAN": 7}, "largest_force_ev_per_angstrom": 0.008, "relaxed_positions_of_atoms_that_moved_over_0.15_angstrom": {"O10": [2.04, 6.78, 8.15], "O13": [1.58, 8.16, 5.89], "O25": [8.51, 10.66, 3.14], "O35": [4.84, 6.86, 6.0], "O63": [4.73, 2.41, 10.59], "O64": [10.94, 9.6, 4.54]}}, {"charge": "−1", "unpaired_electrons": 2, "carriers": "on or beside the defect", "lowest_of_the_charges_tried_at_fermi_levels": "above 2.51 eV and below 4.11 eV", "formation_energy_in_r2scan_ev": 5.81, "correction_included_in_hse06_ev": 0.16, "bonds_of_the_added_V": "O at 1.92, O at 2.05, O at 2.10, O at 2.10, O at 2.11, O at 2.15 Å", "atoms_with_most_spin": [{"atom": "V108", "spin": 1.84}], "unpaired_electrons_tried_in_either_method": [0, 2], "starts": {"HSE06": 1, "r²SCAN": 11}, "largest_force_ev_per_angstrom": 0.04, "relaxed_positions_of_atoms_that_moved_over_0.15_angstrom": {"O35": [4.87, 6.81, 5.97]}}, {"charge": "−2", "unpaired_electrons": 3, "carriers": "on or beside the defect", "lowest_of_the_charges_tried_at_fermi_levels": "above 4.11 eV", "formation_energy_in_r2scan_ev": 9.17, "correction_included_in_hse06_ev": 0.47, "bonds_of_the_added_V": "O at 2.06, O at 2.11, O at 2.17, O at 2.19, O at 2.22, O at 2.23 Å", "atoms_with_most_spin": [{"atom": "V108", "spin": 2.59}], "unpaired_electrons_tried_in_either_method": [1, 3], "starts": {"HSE06": 1, "r²SCAN": 10}, "largest_force_ev_per_angstrom": 0.012, "relaxed_positions_of_atoms_that_moved_over_0.15_angstrom": {"O18": [5.08, 5.85, 8.63], "O20": [2.72, 5.6, 5.53], "O35": [4.93, 6.77, 5.95]}}]}